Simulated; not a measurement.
{"formula": "Sr2Au3In4Ga", "space_group": "P-4m2", "property": "plasma frequency and Fermi velocity", "method": {"name": "r²SCAN", "program": "The DFT code and BoltzTraP2 26.3.1", "known_error": "In our tests on 28 metals, its plasma frequencies missed the measured ones by 13% in the median and were mostly too high, most of all in the magnets Fe and FeSn, at 1.7 and 2.6 times the measured."}, "notes": ["BoltzTraP2 interpolated the bands from 216 irreducible k-points. The sums over the Fermi surface are at 300 K, without spin–orbit coupling. The plasma frequency is Drude's, unscreened. All electrons are taken to have one mean free path λ, which isn't calculated. Correlations that make electrons heavier are left out."], "structure": {"cell": {"a": 4.639, "c": 11.565}, "sites": [["Sr", "2g", 0, 0.5, 0.2452], ["Au", "1a", 0, 0, 0], ["Au", "2g", 0, 0.5, 0.6358], ["In", "1c", 0.5, 0.5, 0.5], ["In", "1d", 0, 0, 0.5], ["In", "2g", 0, 0.5, 0.8693], ["Ga", "1b", 0.5, 0.5, 0]], "relaxed_in": "r²SCAN", "starting_structure": "a calculated one from the Alexandria database"}, "values": {"plasma_frequency_eV": 5.16, "rms_fermi_velocity_1e5_m_per_s": 7.87, "resistivity_times_mean_free_path_1e-16_ohm_m2": 15.1, "lowest_plasma_frequency_eV": 3.9, "highest_plasma_frequency_eV": 5.68, "resistivity_times_mean_free_path_along_best_axis_1e-16_ohm_m2": 12.2, "resistivity_times_mean_free_path_along_worst_axis_1e-16_ohm_m2": 28.7}, "ground_state": {"method": "r²SCAN", "program": "dft", "energy_above_hull_meV_per_atom": 29, "magnetic_order": "none"}, "notes_on_the_results": {"notes": ["The plasma frequency is 5.68 eV in the ab plane and 3.90 along c, with a root mean square of 5.16. On their own k-mesh, these sums have 0.41 states per eV and atom at the Fermi level.", "The resistivity times λ is 12.2 × 10⁻¹⁶ Ω m² in the ab plane and 28.7 along c, with a harmonic mean of 15.1."]}, "run_times": {"this_property": ["r²SCAN single point with band energies (10 atoms, 196 k-points, bands at 40 k-points): 35 s on 4 vCPUs (AMD EPYC).", "r²SCAN single point with band energies, 4 runs (10 atoms, 196 k-points): from 16 s (bands at 92 k-points) to 37 s (bands at 320 k-points) on 16 vCPUs (AMD EPYC), summing to 1.8 min.", "BoltzTraP2, band interpolation and Boltzmann transport, 3 runs (10 atoms, 6 bands): from 6 s (40 irreducible k-points) to 7 s (216 irreducible k-points) on 4 vCPUs (AMD EPYC), summing to 20 s.", "Together these used 32 vCPU-minutes."]}}